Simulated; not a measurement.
{"formula": "Rb3DyHo2O6", "space_group": "C2/m", "property": "effective masses", "method": {"name": "r²SCAN without spin–orbit coupling or phonons, as the bare bands' conductivity masses, averaged over each edge's carriers at 300 K", "program": "Our DFT code and BoltzTraP2 26.3.1", "known_error": "We have no test with 4f electrons in the core, and in our tests against HSE06 with spin–orbit coupling, r²SCAN's mean masses were 8% off for the electrons of 12 semiconductors and 13% off for the holes of nine, which were mostly too light."}, "notes": ["A carrier's mass is the harmonic mean over directions.", "The distance to the next band is the least at one k-point, among the states within 0.1 eV of the edge.", "Real 4f levels, which are left out, can lie within the gap, and then take the place of a band edge.", "Coordinates of k are in the reciprocal axes of the conventional cell.", "The remaining notes are on the crystal's structure and ground state.", "Dy and Ho are calculated as trivalent, with their 4f electrons held in the core, so those moments and levels are left out. Their PAW files are pslibrary's, regenerated with an added f projector that was set by agreement with VASP.", "The gap in r²SCAN is usually too narrow, but the 4f levels that are left out, above all Pr's and Tb's, can really lie inside a wide gap, and make the real one narrower still."], "caution": "Some of these results are doubtful; see the notes after them.", "values": {"electron_mass_mₑ": 0.58, "electron_masses_by_direction_mₑ": {"along a": 0.55, "along b": 0.55, "normal to the ab plane": 0.64}, "electron_density_of_states_mass_mₑ": 1.3, "effective_density_of_conduction_states_at_300_K_per_cm3": 3.7e+19, "conduction_bottom_at": "zone-boundary point k = (0, 1, 0)", "distance_to_the_next_conduction_band_eV": 0.91, "hole_mass_mₑ": 2.3, "hole_masses_by_direction_mₑ": {"along a": 1.9, "along b": 2.0, "normal to the ab plane": 3.5}, "hole_density_of_states_mass_mₑ": 6.7, "effective_density_of_valence_states_at_300_K_per_cm3": 4.3e+20, "valence_top_at": "Γ", "distance_to_the_next_valence_band_eV": 0.0}, "structure": {"cell": {"a": 5.998, "b": 10.389, "c": 6.804, "beta": 107.09}, "sites": [["Rb", "2a", 0, 0, 0], ["Rb", "4g", 0, 0.3333, 0], ["Dy", "2d", 0, 0.5, 0.5], ["Ho", "4h", 0, 0.1667, 0.5], ["O", "4i", 0.2236, 0, 0.6752], ["O", "8j", 0.2258, 0.3326, 0.6752]], "relaxed_in": "r²SCAN", "starting_structure": "a calculated one from the Alexandria database"}, "ground_state": {"method": "r²SCAN", "program": "our DFT code", "energy_above_hull_meV_per_atom": 2, "magnetic_order_without_4f_moments": "none"}, "notes_on_the_results": {"notes": ["Two bands meet at the valence top, to within 5 meV.", "A check of the slopes at some points suggests that the interpolation makes the holes about 8% too heavy."]}, "run_times": {"this_property": ["Our DFT code, r²SCAN single point with band energies, 5 runs (12 atoms, 48 k-points): from 4 s (bands at 276 k-points) to 22 s (bands at 88 k-points) on 16 vCPUs, summing to 48 s.", "BoltzTraP2, band interpolation and Boltzmann transport (12 atoms, 8 bands, 583 irreducible k-points): 9 s on 4 vCPUs (AMD EPYC).", "Together these used 13 vCPU-minutes."]}}